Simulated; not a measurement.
{"formula": "Er3O2F5", "space_group": "Pnma", "property": "orbital make-up of the electronic states", "method": {"name": "r²SCAN, with Löwdin's projections of the states", "program": "our DFT code", "known_error": "In our tests on 61 crystals, our DFT code and VASP agreed within 0.05 eV on a centre and 1 point on a share nine times in ten, but another choice of orbitals often changes a share by 10 to 60% of itself, and typically moves a centre by 0.1 eV, or by 0.3 for an early metal's d and 0.7 for a metal's p."}, "notes": ["Our DFT code projects the states on free atoms' orbitals, made orthogonal by Löwdin's method, and our own script averages over energy, so counts and shares are approximate.", "A shell's centre is the mean energy of the middle 80% of its filled states, over all its element's atoms, and its marks are the means around their 10% and 90% points. Its count includes its share of the bonds, so a formally empty shell has one too.", "What a shell has below the lowest energy that is counted, as in the 2s bands of N, O and F, is left out, so its count can be short.", "Energies are from the valence-band top, and states are counted down to −12 eV. A shell may have gaps between its marks, so its centre is a mean and needn't be a level. Weight in a distant band can pull a mark far out, and the centre too.", "The shares of the highest filled and the lowest empty state are means over any states that are degenerate with them. Those within 0.3 eV can differ, since a flatter band nearby can outweigh that state.", "The d shell of Er is wide enough to take in part of the neighbours' states, so its weight in the filled states can be too high.", "The remaining notes are on the crystal's structure and ground state.", "Er is calculated as trivalent, with its 4f electrons held in the core, so their moment and levels are left out. Its PAW file is pslibrary's, regenerated with an added f projector that was set by agreement with VASP.", "The gap in r²SCAN is usually too narrow, but the 4f levels that are left out, above all Pr's and Tb's, can really lie inside a wide gap, and make the real one narrower still."], "caution": "Some of these results are doubtful; see the notes after them.", "structure": {"cell": {"a": 5.557, "b": 16.897, "c": 5.294}, "sites": [["Er", "4c", 0.2383, 0.25, 0.0415], ["Er", "8d", 0.1737, 0.0972, 0.4622], ["O", "8d", 0.0378, 0.6684, 0.7973], ["F", "4c", 0.1134, 0.25, 0.6385], ["F", "8d", 0.115, 0.5137, 0.7158], ["F", "8d", 0.1646, 0.6261, 0.3269]], "relaxed_in": "r²SCAN", "starting_structure": "a calculated one from the Materials Project"}, "values": {"filled_shells": {"Er 5d": {"electrons_per_atom": 1.1, "centre_eV": -3.07, "lower_mark_eV": -4.9, "upper_mark_eV": -0.8}, "O 2p": {"electrons_per_atom": 4.9, "centre_eV": -1.05, "lower_mark_eV": -2.4, "upper_mark_eV": -0.3}, "F 2p": {"electrons_per_atom": 5.6, "centre_eV": -3.67, "lower_mark_eV": -4.8, "upper_mark_eV": -2.4}}, "shares_within_0.3_eV_of_the_valence_band_top_percent": {"O 2p": 86, "F 2p": 5, "Er 5d": 5, "the rest": 3}, "shares_within_0.3_eV_of_the_conduction_band_bottom_percent": {"Er 5d": 13, "F 2p": 1, "O 2p": 1, "the rest": 85}, "shares_of_the_highest_filled_state_percent": {"O 2p": 89, "Er 5d": 4, "F 2p": 4, "the rest": 2}, "shares_of_the_lowest_empty_state_percent": {"Er 5d": 9, "the rest": 91}}, "ground_state": {"method": "r²SCAN", "program": "our DFT code", "energy_above_hull_meV_per_atom": 0, "magnetic_order_without_4f_moments": "none"}, "notes_on_the_results": {"notes": ["The rest of the states lies in shells that aren't named, such as most elements' outer s, or in no orbital, as between the atoms. At the conduction-band bottom it is so large that the named shells are a poor description. Most metals' empty p shells aren't projected on, so their neighbours' counts and shares take in part of that weight."]}, "run_times": {"this_property": ["Our DFT code, r²SCAN single point with density of states (40 atoms, 75 k-points, 440-point k-mesh for the density of states): 96 s on 16 vCPUs (AMD EPYC)."]}}